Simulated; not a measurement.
{"fragment": "CH3O", "formula": "CH3O", "face": "Al₃Ti(110)", "about": "Part of a network of reactions for the thermal atomic layer deposition of Al3Ti on itself. The slab was cut from the crystal at rev-vdW-DF2's lattice (a = 3.833, c = 8.610 Å), and is 8.1 Å thick, with its lowest 57% of atoms held and Al outermost. In rev-vdW-DF2 it had the lowest surface energy of 23 endings of 9 low-index faces that aren't polar, each in its smallest cell, at chemical potentials midway between those of the film's equilibria with its two neighbouring solids. In rev-vdW-DF2's tests of this slab with Cl, CO and an adatom, a finer k-mesh than the energies' moved an energy of adsorption by up to 0.03 eV (1.9%), a wider cell (where the site was the same) by 0.007 eV (0.5%), and more held layers by 0.07 eV (4.5%), where the percentages are of those energies' mean size.", "method": "Plane-wave PAW DFT. rev-vdW-DF2 made the structures and vibrations, from starts that learned potentials proposed, and r²SCAN+rVV10, optB88-vdW and RPBE are single points on those structures. optB88-vdW is close kin to rev-vdW-DF2, so their agreement shows little, and RPBE has no dispersion, so it binds large fragments too weakly. A star marks what is adsorbed. Each fragment is alone in its cell on a clean face, where a film that grows is crowded and rough. Energies are electronic, with no zero-point energy unless they say so. The slab is Al66Ti18, with its lowest 48 atoms held, in a cell of 1.40 nm² by 25 Å, with a dipole correction. Its k-mesh is 2×2 shifted for structures and 3×3 shifted for energies, which are extrapolated from a Gaussian smearing of 0.2 eV. Each energy had a search for lower electronic states. rev-vdW-DF2's also tested for a magnet, and the other methods have spin only where it found one. Free molecules and solids were relaxed in rev-vdW-DF2 too, in cells and meshes of their own, and each method has one cutoff for them and the slab. Atoms count as bonded within 1.22 times the sum of their covalent radii plus 0.1 Å, and hollows of different stacking aren't told apart. Wavenumbers are with the slab held still, so by the reduced mass the stretch of a bond to one of its atoms is too low, by up to about half where that atom is much the lighter.", "search": "The learned potential PET-MAD relaxed 40 starts, which were made by docking it at random sites. It then tried 16 changes to the lowest. Another learned potential relaxed 96 more starts. DFT relaxed 5 of the proposed structures.", "known_errors": ["Against 9 binding energies of H, O and small molecules on Ru, Rh and Ir, derived from measurements, the mean absolute error was 0.33 eV (29% of the mean size) in rev-vdW-DF2, 0.49 (43%) in r²SCAN+rVV10, 0.33 (29%) in optB88-vdW and 0.29 (25%) in RPBE. In rev-vdW-DF2, all of them were too strong. RPBE's error is mostly that of NH₃ and two alkanes, which it binds too weakly or not at all. In rev-vdW-DF2, 7 differences between them of over 0.2 eV (0.61 on average) were 25% off, and 100% had the right sign. So rev-vdW-DF2 missed our pass mark (0.2 eV and 25%, with differences under 50% off and 85% right in sign). Trends between faces are barely tested. No measured case had a halogen, a precursor or a large ligand, or was on Mo or a compound.", "A random 75 early fragments were searched again, about three times as hard and from another seed. In rev-vdW-DF2 that found a state over 0.1 eV lower (3% of a mean formation energy) in 6 of them, by at most 0.8 eV. The larger ones among them had had about 50 to 65 starts on PET-MAD, where later ones have 112."], "formation_energy_eV": {"reaction": "CH4(g) + H2O(g) → CH3O* + 1.5 H2(g)", "rev-vdW-DF2": -0.27, "r²SCAN+rVV10": -0.23, "optB88-vdW": -0.4, "RPBE": 0.37, "range": "0.77 eV, 243% of their mean size (0.17 eV without RPBE)", "signs": "differ, but only by RPBE's"}, "in_rev-vdW-DF2": {"bonded": "O to 2 Al", "bonds_to_the_slab_Å": {"O5–Al(s)": [1.9, 1.9]}, "own_bonds_Å": {"C1–H2": 1.1, "C1–H3": 1.1, "C1–H4": 1.1, "C1–O5": 1.45}, "bader_charge_e": -0.97, "bader_charges_e": {"C1": 0.44, "H2": 0.02, "H3": 0.01, "H4": 0.02, "O5": -1.47}, "work_function_eV": {"clean": 4.3, "with_it": 4.0}, "largest_move_of_a_slab_atom_Å": 0.11, "wavenumbers_cm-1": "70 82 136 201 327 375 948 1124 1145 1411 1435 1436 2917 2998 3028", "poses_and_their_eV_above_it_on_the_structures_mesh": [["O to 2 Al", 0.0], ["O to 2 Al", 0.03]], "structure_Å": "C1 0.00 0.00 2.50; H2 -0.90 -0.22 3.09; H3 0.01 1.06 2.21; H4 0.89 -0.23 3.10; O5 0.00 -0.84 1.32; Al(s) 1.40 -0.91 0.04; Al(s) -1.40 -0.91 0.04"}, "run_times": ["a search for a fragment's poses with the learned potential PET-MAD (89 atoms): 128 s on 16 vCPUs (AMD EPYC).", "relaxations with a learned potential, and not DFT (89 atoms): 22 s on one shared H100.", "rev-vdW-DF2 relaxation of a slab, 6 runs (84 to 89 atoms): 22 to 243 s each on 16 vCPUs (AMD EPYC, Intel Xeon).", "rev-vdW-DF2 single point on a slab, with a search for lower electronic states, 3 runs (84 to 89 atoms): 16 to 309 s each on 16 vCPUs (AMD EPYC, Intel Xeon).", "r²SCAN+rVV10 single point on a slab, with a search for lower electronic states, 2 runs (84 to 89 atoms): 87 to 113 s each on 16 vCPUs (AMD EPYC).", "optB88-vdW single point on a slab, with a search for lower electronic states, 2 runs (84 to 89 atoms): 23 to 39 s each on 16 vCPUs (AMD EPYC).", "RPBE single point on a slab, with a search for lower electronic states, 2 runs (84 to 89 atoms): 21 to 34 s each on 16 vCPUs (AMD EPYC).", "rev-vdW-DF2 force constants of an adsorbate by finite differences in the DFT code (89 atoms): 572 s on 16 vCPUs (AMD EPYC)."]}